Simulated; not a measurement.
{"material": "amorphous Ge₃₄Te₄₀Se₂₆", "nominal_atomic_percent": {"Ge": 34.0, "Se": 26.0, "Te": 40.0}, "how_its_cells_were_made": "A learned potential (a NEP) cooled 6 melts of about 100 atoms (starting temperature 1200 K) at 0.7 K/ps, under 0.3 GPa, and another, PET-MAD, annealed them. VASP, in r²SCAN+rVV10 without spin, then relaxed each glass's atoms and volume at 0 K. The melts were cooled under a load, which was chosen to bring six trial glasses near their measured densities. So fast a quench leaves more disorder than a real glass has, and the composition may really crystallise or unmix.", "cell": "Number 4 of 6. One cell's values scatter about the glass's.", "atoms_in_the_cell": {"Ge": 34, "Se": 26, "Te": 40}, "structure": {"method": "A learned potential's quench, last relaxed in r²SCAN+rVV10 by our DFT code.", "cubic_cell_side_angstrom": 14.782, "positions_angstrom": {"Ge": [[11.74, 9.23, 8.79], [9.99, 2.41, 14.63], [1.67, 1.29, 9.0], [3.05, 0.81, 12.35], [4.82, 8.46, 3.65], [2.05, 4.96, 12.72], [9.32, 2.74, 7.74], [7.98, 8.43, 10.62], [12.6, 4.71, 8.41], [2.87, 12.75, 1.99], [3.54, 11.5, 5.42], [8.2, 7.36, 3.14], [12.47, 1.95, 2.37], [10.11, 14.77, 5.78], [2.85, 10.48, 1.02], [3.85, 2.66, 1.48], [12.69, 6.92, 6.08], [5.07, 10.04, 8.36], [6.69, 10.39, 1.21], [7.51, 3.15, 11.99], [3.5, 2.24, 5.42], [13.06, 7.63, 10.25], [5.86, 7.66, 5.86], [11.03, 9.85, 1.89], [0.58, 7.44, 11.21], [6.63, 5.21, 8.8], [5.36, 12.77, 13.58], [13.85, 10.74, 11.2], [12.02, 13.15, 3.62], [3.81, 13.27, 7.16], [9.5, 0.71, 11.62], [0.47, 3.41, 3.17], [8.31, 10.22, 13.96], [1.02, 12.73, 13.71]], "Se": [[7.84, 3.45, 14.34], [6.86, 9.56, 6.88], [6.87, 3.08, 7.87], [6.86, 13.0, 0.88], [2.59, 13.23, 11.96], [9.69, 3.05, 10.99], [10.1, 0.17, 13.83], [13.4, 2.52, 4.47], [2.14, 5.76, 10.45], [7.77, 6.37, 5.25], [2.36, 1.61, 3.33], [8.37, 8.0, 12.95], [5.23, 10.86, 3.69], [9.18, 2.07, 5.29], [0.79, 10.55, 14.6], [11.13, 5.15, 6.6], [11.98, 5.54, 10.57], [3.75, 1.51, 10.17], [12.54, 9.02, 12.22], [13.08, 11.22, 8.98], [12.83, 2.38, 8.33], [6.13, 7.39, 1.91], [10.1, 2.23, 2.21], [11.66, 9.03, 6.41], [12.94, 14.44, 1.84], [1.55, 14.25, 0.66]], "Te": [[5.04, 4.24, 4.79], [8.87, 14.73, 8.14], [5.37, 12.49, 9.08], [4.69, 10.06, 14.03], [1.52, 9.85, 10.87], [7.57, 11.98, 12.17], [2.81, 9.6, 7.04], [6.16, 2.87, 2.69], [8.79, 6.58, 8.99], [11.8, 3.78, 13.46], [1.35, 5.63, 4.52], [12.59, 14.03, 6.02], [5.19, 0.47, 6.26], [1.36, 13.65, 8.06], [0.18, 6.54, 13.64], [10.61, 11.3, 14.6], [6.88, 0.67, 11.36], [1.17, 2.43, 13.22], [9.41, 13.26, 3.8], [14.58, 6.31, 7.76], [13.1, 10.82, 3.14], [11.29, 7.57, 0.67], [4.92, 1.32, 14.11], [1.7, 3.08, 7.09], [2.38, 8.5, 2.67], [4.27, 5.58, 13.98], [5.37, 8.68, 10.55], [5.15, 13.92, 2.61], [8.95, 9.82, 3.49], [10.15, 5.82, 2.41], [13.5, 12.97, 12.51], [9.56, 10.37, 9.87], [2.81, 5.08, 1.46], [13.66, 3.73, 0.82], [10.84, 14.03, 9.97], [4.51, 6.22, 7.54], [14.38, 2.16, 10.45], [13.77, 6.78, 3.71], [5.77, 4.91, 11.24], [1.51, 12.62, 4.2]]}}, "density": {"method": "The volume that VASP's r²SCAN+rVV10 gave after the learned potential's quench.", "known_error": "It was about 4% under the measured density in 32 chalcogenide glasses and films.", "g_per_cm3": 4.95}, "thermal_conductivity": {"method": "Calculated by the harmonic theory of Allen and Feldman, in r²SCAN+rVV10 without spin, by our plane-wave PAW DFT code. That relaxed the cell's atoms again at its volume, to 0.003 eV/Å, and found its force constants by perturbation theory, at 300 eV and Γ. They were interpolated to 4×4×4 wavevectors, with the long-ranged forces of the Born charges. A mode's diffusivity sums its couplings to the others by the heat flux, and we gave that sum's delta function a Gaussian's standard deviation of 0.34 meV, which is four spacings of the lower half of the modes. The modes have Bose–Einstein statistics, and the structure is frozen at every temperature. Anharmonicity, the long free paths of sound waves, any electrons' heat and a film's interfaces are left out.", "known_error": "It usually reads low, and it failed its check on changes. For about 35 chalcogenide glasses and films at room temperature, it gave a median of about 0.75 of the measured value, and 0.6 to 1.15 for eight in ten. Most bulk selenides read about 0.7, as did Ge₂Sb₂Te₅, the best-measured film, while one laboratory's films and two Te-rich glasses mostly read high. It followed the changes among bulk Ge–Ga–Se glasses, but among like tellurides it did worse than assuming none. Other temperatures are unchecked, and many such glasses soften or crystallise below 600 K.", "at_300_k_w_per_m_k": 0.133, "along_x_y_and_z_at_300_k_w_per_m_k": [0.112, 0.129, 0.157], "by_temperature_w_per_m_k": {"100 K": 0.122, "150 K": 0.128, "200 K": 0.131, "250 K": 0.132, "300 K": 0.133, "400 K": 0.133, "500 K": 0.134, "600 K": 0.134}}, "dielectric_response": {"method": "Perturbation theory in r²SCAN+rVV10 by our DFT code, on one shifted k-point, with the ions' part from the harmonic modes at Γ. One soft mode can dominate that part in a cell.", "known_error": "These weren't checked against measurements, and defect levels in a quenched cell's gap can inflate them. In 99 chalcogenide cells the electronic constant was a median 6% above that of a method in VASP, and the static one 9%. In this cell, the program warned that the k-points may be too few for this response.", "electronic_dielectric_constant": 11.1, "static_dielectric_constant": 16.2, "mean_born_charges_e": {"Ge": 2.12, "Se": -1.57, "Te": -0.78}}, "run_times": ["r²SCAN+rVV10 relaxation, perturbation theory with a field and Allen–Feldman sums in our DFT code (100 atoms): 825 s on 16 vCPUs (AMD EPYC)."]}